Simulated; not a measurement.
{"formula": "RbSbO2", "space_group": "C2/c", "property": "lattice thermal conductivity", "of": {"temperature_K": 300}, "method": {"name": "the phonons' Boltzmann equation with three-phonon, four-phonon and isotope scattering, and wave-like tunnelling between branches, on forces from r²SCAN", "program": "The DFT code, phono3py 4.13 and FourPhonon 1.3, with our own scripts for the force constants", "known_error": "In our test of r²SCAN near 300 K on 7 crystals with such strongly damped phonons, it was typically a factor of 1.4 from the measured value, and mostly too low."}, "notes": ["The crystal is taken as perfectly ordered, and any mixing of its elements on one kind of site, as in a solid solution, would usually lower the conductivity, and greatly if their masses differ widely.", "The conductivity is a mean over directions, for the perfect lattice as it is at 0 K, whether or not that survives to this temperature.", "The force constants were fitted to the forces in 178 randomly displaced supercells, with Born charges found by perturbation theory with r²SCAN.", "The strongest bonds set the cubic forces' share, which says little of a loosely held atom.", "The carriers' medians are weighted by the heat that each mode carries, and that of the free path needn't be the product of the other two. These medians follow whichever modes still carry the heat, so more scattering can raise them.", "The carriers' speed along a direction is only its part that way, and the figures that name no direction are of the mean.", "Branches are counted from the lowest at each wavevector.", "The phonons' mesh has 1,386 wavevectors, and a listed mode's share of the heat is that of all its equivalent wavevectors together. The modes nearest Γ also stand for the longer waves that the mesh misses, so their shares, and those of the lowest frequencies, depend on the mesh. The four-phonon rates are sampled at random, so the lifetime and share of a mode that is scattered mostly that way can be far off.", "Tunnelling between branches is in the conductivity, and is left out of the shares of the heat and of the medians.", "Wavevectors q are in the reciprocal axes of the conventional cell. After ≡ comes the shortest equivalent one.", "The values leave out spin–orbit coupling.", "The remaining notes are on the crystal's structure and ground state.", "The gap in r²SCAN is typically 20 to 30% too narrow, by our tests."], "caution": "Some of these results are doubtful; see the notes after them.", "values": {"conductivity_W_per_m_K": 1.7, "conductivity_by_axis_W_per_m_K": {"a": 1.7, "b": 0.7, "c": 3.1}, "principal_conductivities_W_per_m_K": [0.7, 1.4, 3.1], "isotopically_pure_conductivity_W_per_m_K": 1.7, "conductivity_in_100_nm_grains_W_per_m_K": 1.4, "conductivity_by_axis_within_one_100_nm_grain_W_per_m_K": {"a": 1.4, "b": 0.6, "c": 2.6}, "frequency_below_which_heat_is_carried_in_100_nm_grains_cm-1": {"50%": 51, "90%": 349}, "percent_of_heat_by_the_lowest_three_branches_in_100_nm_grains": 59, "lattice_thermal_diffusivity_mm2_per_s": 1.0, "isochoric_heat_capacity_MJ_per_m3_K": 1.67, "heat_carriers": {"median_free_path_nm": 11, "median_speed_km_per_s": 2.1, "median_lifetime_ps": 5.8, "percent_of_heat_capacity_that_carries_half_the_heat": 1.9}, "heat_carriers_along_the_best_direction": {"median_speed_km_per_s": 2.0, "median_lifetime_ps": 4.7, "percent_of_heat_capacity_that_carries_half_the_heat": 1.3}, "heat_carriers_along_the_worst_direction": {"median_speed_km_per_s": 1.1, "median_lifetime_ps": 6.0, "percent_of_heat_capacity_that_carries_half_the_heat": 0.78}, "frequency_below_which_heat_is_carried_cm-1": {"50%": 43, "90%": 323}, "percent_of_heat_by_frequency_cm-1": {"0 to 50": 57, "50 to 100": 18, "100 to 150": 3, "150 to 200": 3, "200 to 250": 2, "250 to 300": 5, "300 to 350": 5, "350 to 400": 2, "400 to 450": 2, "over 450": 4}, "percent_of_heat_by_branch": {"1": 16, "2": 22, "3": 28, "4": 2, "5": 3, "6": 1, "7 to 24": 28}, "modes_that_carry_the_most_heat": [{"branch": 3, "at": "q = (1/9, 0, −1/11)", "equivalent_wavevectors": 2, "frequency_cm-1": 26, "speed_km_per_s": 4.6, "lifetime_ps": 33, "percent_of_heat": 3.0}, {"branch": 3, "at": "q = (1/9, 1/7, −1/11)", "equivalent_wavevectors": 4, "frequency_cm-1": 29, "speed_km_per_s": 4.2, "lifetime_ps": 18, "percent_of_heat": 2.2}, {"branch": 3, "at": "q = (1/9, 0, 0)", "equivalent_wavevectors": 2, "frequency_cm-1": 20, "speed_km_per_s": 3.7, "lifetime_ps": 34, "percent_of_heat": 1.9}, {"branch": 3, "at": "q = (0, 0, 1/11)", "equivalent_wavevectors": 2, "frequency_cm-1": 29, "speed_km_per_s": 4.5, "lifetime_ps": 20, "percent_of_heat": 1.7}, {"branch": 3, "at": "q = (0, 1/7, 1/11)", "equivalent_wavevectors": 4, "frequency_cm-1": 32, "speed_km_per_s": 4.1, "lifetime_ps": 14, "percent_of_heat": 1.6}, {"branch": 3, "at": "q = (1/9, 1/7, 0)", "equivalent_wavevectors": 4, "frequency_cm-1": 23, "speed_km_per_s": 3.4, "lifetime_ps": 20, "percent_of_heat": 1.6}, {"branch": 2, "at": "q = (0, 0, 1/11)", "equivalent_wavevectors": 2, "frequency_cm-1": 17, "speed_km_per_s": 2.6, "lifetime_ps": 48, "percent_of_heat": 1.4}, {"branch": 2, "at": "q = (0, 1/7, 1/11)", "equivalent_wavevectors": 4, "frequency_cm-1": 19, "speed_km_per_s": 2.5, "lifetime_ps": 25, "percent_of_heat": 1.1}], "heat_capacity_weighted_anharmonic_linewidth_percent_of_frequency": 4.2, "cubic_forces_at_classical_thermal_displacements_percent_of_harmonic": 18, "four_phonon_percent_of_heat_carrying_phonons_scattering": 19, "tunnelling_percent_of_conductivity": 9}, "structure": {"cell": {"a": 8, "b": 9.021, "c": 5.596, "beta": 123.32}, "sites": [["Rb", "4e", 0, 0.1415, 0.25], ["Sb", "4e", 0, 0.5892, 0.25], ["O", "8f", 0.1756, 0.4528, 0.21]], "relaxed_in": "r²SCAN", "starting_structure": "a calculated one from the Materials Project"}, "ground_state": {"method": "r²SCAN", "program": "dft", "energy_above_hull_meV_per_atom": 0, "magnetic_order": "none"}, "notes_on_the_results": {"notes": ["The direction of the lowest principal value lies along b.", "The conductivity would be 26% higher without four-phonon scattering, and 1% lower in the relaxation-time approximation.", "Our own correction for the longest sound waves, which phono3py's mesh samples poorly, gives 9% of the conductivity.", "The grains' walls are taken to scatter every phonon. The conductivity in grains includes 0.15 W/(m K) of tunnelling, which was calculated again with the walls' scattering added to the modes' widths. The values by axis within one grain include tunnelling.", "Tunnelling isn't calculated again for the mean values without four-phonon scattering and with one isotope of each element, but is held at 0.15 W/(m K).", "By the fitted force constants, the lowest optical mode at Γ is 59 cm⁻¹, with 69% of its kinetic energy on Sb and 29% on O; and the lowest mode of the waves that double the cell, at the zone-boundary point q = (1, 0, 0) ≡ (0, 1, 0), is 31 cm⁻¹, with 54% of its kinetic energy on Sb, 32% on Rb and 14% on O. Under 40 cm⁻¹ the fit can be off by tens of cm⁻¹, and can hide a weak instability. A mode can be low because its atoms are heavy, so these shares needn't show which atom is held most loosely.", "At 300 K its phonons are strongly damped. Heat then also shifts their frequencies, which is left out, and can change the value by a third or more.", "A separate calculation of its harmonic spectrum, by frozen waves, found no imaginary mode at its own wavevectors.", "The remaining notes are on the crystal's structure and ground state.", "Learned potentials relaxed some other structures of this formula and put them higher, and DFT didn't calculate them, so one may still be lower."]}, "run_times": {"this_property": ["Drawing of randomly displaced supercells: 2 s on 4 vCPUs (AMD EPYC).", "r²SCAN single point, 180 runs: from 5 s (24 atoms, 4 k-points) to 28 s (40 atoms, 2×2×2 k-mesh) on 4 vCPUs (AMD EPYC), summing to 46 min.", "r²SCAN single point, 2 runs (40 atoms, 9 k-points): 10 to 12 s each on 16 vCPUs (AMD EPYC).", "r²SCAN DFPT permittivity and Born charges with their ground state (8 atoms, 80 k-points, further k-points of its own for the field's response): 14 s on 16 vCPUs (AMD EPYC).", "phono3py and FourPhonon, phonon Boltzmann transport with three-phonon scattering and randomly sampled four-phonon processes, after a fit of force constants to given forces (8 atoms, 1,386 three-phonon q-points): 7.0 min on 16 vCPUs (AMD EPYC).", "Together these used 5.1 vCPU-hours."]}}